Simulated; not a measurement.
{"formula": "Na2TeO3", "space_group": "P2_1/c", "property": "surface energy and band edges", "of": {"face": "(1 0 0)", "termination": "O, with Na2TeO at 0.12 Å beneath it as cut"}, "method": {"name": "r²SCAN on a slab, with HSE06 for the band edges that are marked so", "program": "dft", "known_error": "In our tests on ten faces, ionisation energies were on average 0.4 eV off in HSE06 and 0.8 in r²SCAN, and up to 1.1 and 1.7 too low (MgO), and seven faces' affinities 0.3 and 0.4 eV off on average, and up to 0.9 and 1.2; the surface energy is untested."}, "notes": ["The cut breaks 11.4 Na–O (2.45 to 2.46 Å) bonds per nm², for the two new faces together.", "The slab is bare and stoichiometric. A learned potential (PET-OMat) chose its cut and starting positions, from which r²SCAN relaxed it, with its middle held. A reconstruction may have been missed.", "The values leave out spin–orbit coupling.", "The remaining notes are on the crystal's structure and ground state.", "The gap in r²SCAN is typically 20 to 30% too narrow, by our tests."], "caution": "The crystal's structure or ground state is in some doubt; see the notes after the results.", "structure": {"cell": {"a": 4.937, "b": 10.231, "c": 6.84, "beta": 91.95}, "sites": [["Na", "4e", 0.2435, 0.2468, 0.4051], ["Na", "4e", 0.2549, 0.5866, 0.8589], ["Te", "4e", 0.2387, 0.5825, 0.3327], ["O", "4e", 0.14, 0.0954, 0.1501], ["O", "4e", 0.2511, 0.0631, 0.6645], ["O", "4e", 0.2719, 0.7164, 0.145]], "relaxed_in": "r²SCAN", "starting_structure": "a measured one from the Crystallography Open Database", "slab": {"atoms": 120, "thickness_A": 24.7, "surface_cell": {"a": 6.84, "b": 10.23, "gamma": 90.0}}}, "values": {"surface_energy_J_per_m2": 0.24, "ionisation_energy_eV": 4.85, "electron_affinity_eV": 1.16, "ionisation_energy_hse06_eV": 5.31, "electron_affinity_hse06_eV": 0.89, "gap_at_face_eV": 3.69, "tensile_surface_stress_averaged_over_directions_N_per_m": 0.5, "outer_atoms_move_out_from_slab_middle_A": {"O": -0.06}}, "ground_state": {"method": "r²SCAN", "program": "dft", "energy_above_hull_meV_per_atom": 0, "magnetic_order": "none"}, "notes_on_the_results": {"notes": ["The remaining notes are on the crystal's structure and ground state.", "Learned potentials relaxed some other structures of this formula and put them higher, and DFT didn't calculate them, so one may still be lower."]}, "run_times": {"this_property": ["The learned potential PET-OMat, first guess at the structure, which DFT may not use (24 atoms): 8 s on 4 vCPUs (Intel Xeon).", "The learned potential PET-OMat, screening and relaxations of candidate slabs, 4 runs: from 86 s (at most 128 atoms, 1 face) to 6.5 min (at most 128 atoms, 16 faces) on 16 vCPUs, summing to 14 min.", "r²SCAN relaxation in a fixed cell, 6 runs (cell with vacuum): from 31 s (72 atoms, 6 k-points, 5 steps) to 53 s (120 atoms, 6 k-points, 4 steps) on 16 vCPUs (AMD EPYC), summing to 3.9 min.", "r²SCAN single point, 8 runs (cell with vacuum): from 14 s (48 atoms, 6 k-points) to 39 s (120 atoms, 6 k-points) on 16 vCPUs (AMD EPYC), summing to 3.0 min.", "r²SCAN single point, 4 runs: from 14 s (24 atoms, 30 k-points) to 22 s (24 atoms, 50 k-points) on 4 vCPUs (AMD EPYC), summing to 75 s.", "r²SCAN single point with band energies, 3 runs (cell with vacuum): from 59 s (72 atoms, 10 k-points, bands at 22 k-points) to 73 s (120 atoms, 6 k-points, bands at 14 k-points) on 16 vCPUs (AMD EPYC), summing to 3.4 min.", "r²SCAN single point with band energies, 2 runs (24 atoms, bands at 1 k-point): 11 s (18 k-points) and 13 s (24 k-points) on 4 vCPUs (AMD EPYC).", "HSE06 single point with band energies (24 atoms, 18 k-points, bands at 3 k-points): 16 s on 16 vCPUs (AMD EPYC).", "HSE06 single point, 3 runs (cell with vacuum): from 37 s (48 atoms, 3 k-points) to 84 s (72 atoms, 4 k-points) on 16 vCPUs (AMD EPYC), summing to 3.3 min.", "Together these used 7.6 vCPU-hours.", "These runs were for 3 cuts of its faces together."]}}